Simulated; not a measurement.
{"material": "Pb(001) on Mo₂C(111) (ζ-Fe₂N structure)", "family": "metal films on conducting carbides and nitrides", "design": {"metal": "Pb(001)", "substrate": "Mo2C(111)"}, "interface": "Pb(001) on Mo₂C(111) (ζ-Fe₂N structure)", "metal_structure": "fcc", "model": "A clean film on a clean face, at 0 K. It is strained to a common cell with at least six of its atoms to a layer, and never to a smaller one or a multiple of that, even where the two lattices match, so it usually meets the face at many different sites. The work of adhesion is the work to part them, or twice the metal's surface energy if that is less. The contact angle follows from it by the Young–Dupré equation.", "method": "r²SCAN+rVV10 with PAW at 450 eV, in the DFT code. The learned potential PET-MAD searched for the face's reconstruction and the film's placing, and DFT relaxed the lowest that it found, with the ceramic's lower half held and the film's outer layers rigid. There is no dipole correction. Each material's crystal and surface energy, and an insulator's band edges, were calculated once beforehand, and aren't among this design's timed runs.", "check_against_measurements": {"summary": "The work of adhesion was compared with published wetting, mostly read at second hand (Samsonov 1980, Xiao 1996, Nicholas 1998, Frage 2002, and others). Nearly all is of liquid drops, whose works were divided by 0.78, the median ratio of the liquids' measured tensions to the calculated surface energies. Only six pairs on these crystals were scored, too few for a verdict. Changes between Ag, Cu, Co and Ni on TiN were 0.89 J/m² off, against 1.68 for predicting none. The one change of substrate was 2.7 J/m² off, against a single doubtful angle for Co on ZrN, so the least change is supported only for a change of metal. On TiN and TiC, Ag, Cu, Co and Sn came out 0.5 to 1.2 J/m² too high. Pairs that reacted in the laboratory or were disputed were left out, though some are allowed here, such as Co on TiC. The angle was not scored, and the height is unchecked. Those six are all on the rock salt structure. Two that were found later, Cu on Mo₂C and Ag on Ti₂SnC, were missed by 0.1 and 0.2 J/m². The second was calculated to wet fully, so its value is just twice silver's surface energy. The other structures are unchecked, as are films of Sb, Bi and compounds.", "properties": {"work of adhesion": {"bar": "missed, with an error in a change of 1.30 J/m² where at most 0.45 was allowed, on 4 independent changes where 8 were needed", "least_change_taken_as_resolved": "1.5 J/m²"}}}, "caution": "Some of these results are doubtful; see the notes after them.", "work_of_adhesion_J_per_m2": 0.93, "work_to_part_J_per_m2": 2.08, "work_to_part_before_sides_relax_J_per_m2": 2.65, "work_to_part_by_PET_MAD_J_per_m2": 1.59, "given_back_as_sides_relax_J_per_m2": {"film": 0.32, "ceramic": 0.26}, "contact_angle_degrees": 0, "metal_surface_energy_J_per_m2": 0.47, "ceramic_surface_energy_mean_of_both_faces_J_per_m2": 3.09, "first_layer_above_highest_ceramic_atom_angstrom": 1.39, "first_layer_to_nearest_ceramic_atom": {"Pb–Mo": {"least_angstrom": 2.83, "mean_angstrom": 2.95, "film_atoms": 12, "film_atoms_near_the_least": 12, "near_means_within_angstrom": 0.35}, "Pb–C": {"least_angstrom": 2.57, "mean_angstrom": 2.95, "film_atoms": 12, "film_atoms_near_the_least": 6, "near_means_within_angstrom": 0.35}}, "in_the_top_angstrom_of_a_cell_of_the_bare_face": "3 Mo and 2 C", "area_angstrom2": 146.9, "film_principal_strains": [0.0601, -0.0587], "angle_as_laid_between_film_shortest_in_plane_bond_and_face_shortest_repeat_degrees": 0.0, "k_mesh": [4, 1, 1], "crystals": ["Mo₂C is indexed in Pbcn, with a = 4.718 Å, b = 6.040 Å, c = 5.197 Å, as DFT relaxed it. It started from the Materials Project's entry mp-1552, which PET-MAD relaxed first."], "structure_relaxed_by_PET_MAD": {"cell_angstrom": [[7.02, 0.0, 0.0], [-2.495, 20.932, 0.0], [0.0, 0.0, 28.935]], "elements": ["Mo", "Mo", "Mo", "Mo", "Mo", "Mo", "Mo", "Mo", "Mo", "C", "C", "C", "C", "C", "C", "Mo", "Mo", "Mo", "Mo", "Mo", "Mo", "C", "C", "C", "C", "C", "C", "Mo", "Mo", "Mo", "Mo", "Mo", "Mo", "Mo", "Mo", "Mo", "Mo", "Mo", "Mo", "Mo", "Mo", "Mo", "Mo", "Mo", "Mo", "C", "C", "C", "C", "C", "C", "Mo", "Mo", "Mo", "Mo", "Mo", "Mo", "C", "C", "C", "C", "C", "C", "Mo", "Mo", "Mo", "Mo", "Mo", "Mo", "Mo", "Mo", "Mo", "Mo", "Mo", "Mo", "Mo", "Mo", "Mo", "Mo", "Mo", "Mo", "C", "C", "C", "C", "C", "C", "Mo", "Mo", "Mo", "Mo", "Mo", "Mo", "C", "C", "C", "C", "C", "C", "Mo", "Mo", "Mo", "Mo", "Mo", "Mo", "Mo", "Mo", "Mo", "Pb", "Pb", "Pb", "Pb", "Pb", "Pb", "Pb", "Pb", "Pb", "Pb", "Pb", "Pb", "Pb", "Pb", "Pb", "Pb", "Pb", "Pb", "Pb", "Pb", "Pb", "Pb", "Pb", "Pb", "Pb", "Pb", "Pb", "Pb", "Pb", "Pb", "Pb", "Pb", "Pb", "Pb", "Pb", "Pb", "Pb", "Pb", "Pb", "Pb", "Pb", "Pb", "Pb", "Pb", "Pb", "Pb", "Pb", "Pb"], "positions_angstrom": [[2.748, 0.836, 5.5], [-0.423, 7.814, 5.5], [3.425, 14.791, 5.5], [5.554, 0.463, 6.064], [2.382, 7.441, 6.064], [-0.789, 14.418, 6.064], [4.606, 5.487, 6.278], [1.435, 12.465, 6.278], [-1.736, 19.442, 6.278], [4.188, 2.102, 6.064], [1.017, 9.079, 6.064], [4.865, 16.057, 6.064], [2.575, 5.328, 6.086], [-0.597, 12.306, 6.086], [3.252, 19.284, 6.086], [0.549, 5.262, 6.608], [4.397, 12.239, 6.608], [1.226, 19.217, 6.608], [2.688, 3.382, 6.91], [-0.484, 10.36, 6.91], [3.365, 17.337, 6.91], [0.608, 3.217, 6.891], [4.456, 10.195, 6.891], [1.284, 17.172, 6.891], [6.092, 6.743, 7.039], [2.92, 13.72, 7.039], [-0.251, 20.698, 7.039], [5.583, 3.144, 7.264], [2.412, 10.121, 7.264], [-0.76, 17.099, 7.264], [0.728, 1.204, 7.472], [4.576, 8.181, 7.472], [1.404, 15.158, 7.472], [3.727, 0.91, 8.03], [0.555, 7.887, 8.03], [4.404, 14.865, 8.03], [2.688, 6.031, 8.271], [-0.483, 13.009, 8.271], [3.365, 19.986, 8.271], [5.586, 5.739, 8.809], [2.415, 12.717, 8.809], [-0.756, 19.694, 8.809], [0.778, 3.809, 9.06], [4.626, 10.786, 9.06], [1.455, 17.764, 9.06], [0.285, 0.193, 9.286], [4.134, 7.17, 9.286], [0.962, 14.148, 9.286], [5.719, 3.682, 9.286], [2.548, 10.659, 9.286], [-0.624, 17.637, 9.286], [3.641, 3.549, 9.51], [0.47, 10.526, 9.51], [4.318, 17.504, 9.51], [5.894, 1.664, 9.885], [2.721, 8.641, 9.885], [-0.448, 15.618, 9.881], [3.819, 1.515, 10.077], [0.647, 8.49, 10.079], [4.498, 15.467, 10.075], [2.189, 4.977, 10.079], [-0.982, 11.956, 10.076], [2.868, 18.934, 10.074], [1.737, 1.381, 10.255], [5.586, 8.358, 10.253], [2.416, 15.333, 10.25], [0.759, 6.435, 10.576], [4.606, 13.411, 10.571], [1.439, 20.393, 10.568], [3.65, 6.126, 11.055], [0.481, 13.1, 11.054], [4.331, 20.078, 11.054], [5.846, 4.325, 11.315], [2.671, 11.296, 11.316], [-0.493, 18.283, 11.31], [1.794, 3.96, 11.897], [5.639, 10.934, 11.887], [2.473, 17.909, 11.883], [3.962, 2.03, 12.11], [0.789, 9.007, 12.111], [4.639, 15.982, 12.105], [0.304, 5.394, 12.398], [4.149, 12.371, 12.39], [0.987, 19.351, 12.384], [1.893, 1.913, 12.302], [5.737, 8.89, 12.3], [2.568, 15.865, 12.29], [-0.182, 1.798, 12.474], [3.662, 8.775, 12.473], [0.494, 15.753, 12.469], [5.799, 6.875, 12.769], [2.627, 13.851, 12.766], [-0.539, 20.827, 12.762], [3.772, 6.785, 13.138], [0.604, 13.761, 13.139], [4.456, 20.736, 13.134], [5.376, 3.24, 13.078], [2.202, 10.215, 13.087], [-0.965, 17.2, 13.062], [1.75, 6.658, 13.208], [-1.422, 13.64, 13.189], [2.433, 20.613, 13.193], [3.935, 4.7, 13.475], [0.759, 11.677, 13.481], [4.614, 18.647, 13.478], [-0.226, 4.335, 14.051], [3.638, 11.309, 14.041], [0.49, 18.274, 14.034], [-1.243, 15.947, 15.289], [2.125, 12.971, 15.824], [1.912, 8.943, 15.357], [2.019, 5.615, 15.917], [1.893, 2.405, 14.898], [-0.928, 20.054, 15.745], [2.59, 16.311, 14.886], [5.783, 12.616, 15.896], [5.769, 9.416, 14.883], [5.382, 6.205, 15.763], [5.072, 1.976, 15.309], [2.693, 19.556, 15.877], [0.639, 17.657, 17.571], [2.457, 14.887, 18.279], [3.743, 10.662, 17.582], [3.606, 7.393, 18.34], [3.443, 3.734, 18.202], [4.416, 0.407, 18.462], [-2.742, 17.755, 18.054], [-1.029, 14.529, 18.486], [0.268, 10.764, 18.178], [0.091, 7.394, 18.396], [-0.155, 3.808, 17.521], [0.922, 0.751, 18.351], [0.695, 16.195, 20.958], [1.111, 12.706, 20.958], [1.526, 9.217, 20.958], [1.942, 5.728, 20.958], [2.358, 2.24, 20.958], [0.279, 19.683, 20.958], [4.205, 16.195, 20.958], [4.62, 12.706, 20.958], [5.036, 9.217, 20.958], [5.452, 5.728, 20.958], [5.868, 2.24, 20.958], [3.789, 19.683, 20.958], [2.242, 17.939, 23.435], [2.658, 14.45, 23.435], [3.073, 10.961, 23.435], [3.489, 7.473, 23.435], [3.905, 3.984, 23.435], [4.321, 0.495, 23.435], [-1.268, 17.939, 23.435], [-0.852, 14.45, 23.435], [-0.436, 10.961, 23.435], [-0.021, 7.473, 23.435], [0.395, 3.984, 23.435], [0.811, 0.495, 23.435]]}, "structure_relaxed_by_DFT": {"cell_angstrom": [[7.02, 0.0, 0.0], [-2.495, 20.932, 0.0], [0.0, 0.0, 28.935]], "elements": ["Mo", "Mo", "Mo", "Mo", "Mo", "Mo", "Mo", "Mo", "Mo", "C", "C", "C", "C", "C", "C", "Mo", "Mo", "Mo", "Mo", "Mo", "Mo", "C", "C", "C", "C", "C", "C", "Mo", "Mo", "Mo", "Mo", "Mo", "Mo", "Mo", "Mo", "Mo", "Mo", "Mo", "Mo", "Mo", "Mo", "Mo", "Mo", "Mo", "Mo", "C", "C", "C", "C", "C", "C", "Mo", "Mo", "Mo", "Mo", "Mo", "Mo", "C", "C", "C", "C", "C", "C", "Mo", "Mo", "Mo", "Mo", "Mo", "Mo", "Mo", "Mo", "Mo", "Mo", "Mo", "Mo", "Mo", "Mo", "Mo", "Mo", "Mo", "Mo", "C", "C", "C", "C", "C", "C", "Mo", "Mo", "Mo", "Mo", "Mo", "Mo", "C", "C", "C", "C", "C", "C", "Mo", "Mo", "Mo", "Mo", "Mo", "Mo", "Mo", "Mo", "Mo", "Pb", "Pb", "Pb", "Pb", "Pb", "Pb", "Pb", "Pb", "Pb", "Pb", "Pb", "Pb", "Pb", "Pb", "Pb", "Pb", "Pb", "Pb", "Pb", "Pb", "Pb", "Pb", "Pb", "Pb", "Pb", "Pb", "Pb", "Pb", "Pb", "Pb", "Pb", "Pb", "Pb", "Pb", "Pb", "Pb", "Pb", "Pb", "Pb", "Pb", "Pb", "Pb", "Pb", "Pb", "Pb", "Pb", "Pb", "Pb"], "positions_angstrom": [[2.748, 0.836, 5.5], [-0.423, 7.814, 5.5], [3.425, 14.791, 5.5], [5.554, 0.463, 6.064], [2.382, 7.441, 6.064], [-0.789, 14.418, 6.064], [4.606, 5.487, 6.278], [1.435, 12.465, 6.278], [-1.736, 19.442, 6.278], [4.188, 2.102, 6.064], [1.017, 9.079, 6.064], [4.865, 16.057, 6.064], [2.575, 5.328, 6.086], [-0.597, 12.306, 6.086], [3.252, 19.284, 6.086], [0.549, 5.262, 6.608], [4.397, 12.239, 6.608], [1.226, 19.217, 6.608], [2.688, 3.382, 6.91], [-0.484, 10.36, 6.91], [3.365, 17.337, 6.91], [0.608, 3.217, 6.891], [4.456, 10.195, 6.891], [1.284, 17.172, 6.891], [6.092, 6.743, 7.039], [2.92, 13.72, 7.039], [-0.251, 20.698, 7.039], [5.583, 3.144, 7.264], [2.412, 10.121, 7.264], [-0.76, 17.099, 7.264], [0.728, 1.204, 7.472], [4.576, 8.181, 7.472], [1.404, 15.158, 7.472], [3.727, 0.91, 8.03], [0.555, 7.887, 8.03], [4.404, 14.865, 8.03], [2.688, 6.031, 8.271], [-0.483, 13.009, 8.271], [3.365, 19.986, 8.271], [5.586, 5.739, 8.809], [2.415, 12.717, 8.809], [-0.756, 19.694, 8.809], [0.778, 3.809, 9.06], [4.626, 10.786, 9.06], [1.455, 17.764, 9.06], [0.285, 0.193, 9.286], [4.134, 7.17, 9.286], [0.962, 14.148, 9.286], [5.719, 3.682, 9.286], [2.548, 10.659, 9.286], [-0.624, 17.637, 9.286], [3.641, 3.549, 9.51], [0.47, 10.526, 9.51], [4.318, 17.504, 9.51], [5.902, 1.665, 9.881], [2.727, 8.64, 9.881], [-0.443, 15.618, 9.876], [3.824, 1.521, 10.076], [0.65, 8.497, 10.079], [4.501, 15.473, 10.072], [2.185, 4.967, 10.094], [-0.985, 11.946, 10.088], [2.866, 18.925, 10.086], [1.735, 1.389, 10.277], [5.582, 8.362, 10.277], [2.412, 15.34, 10.271], [0.748, 6.425, 10.556], [4.594, 13.401, 10.549], [1.43, 20.382, 10.551], [3.651, 6.127, 11.066], [0.483, 13.102, 11.063], [4.332, 20.082, 11.061], [5.832, 4.364, 11.304], [2.662, 11.336, 11.305], [-0.497, 18.324, 11.298], [1.775, 3.994, 11.898], [5.613, 10.963, 11.88], [2.454, 17.944, 11.88], [3.954, 2.055, 12.1], [0.775, 9.032, 12.106], [4.63, 16.007, 12.092], [0.289, 5.41, 12.392], [4.133, 12.384, 12.389], [0.976, 19.361, 12.392], [1.88, 1.928, 12.302], [5.72, 8.906, 12.302], [2.557, 15.881, 12.29], [-0.195, 1.816, 12.453], [3.646, 8.796, 12.446], [0.484, 15.769, 12.44], [5.796, 6.891, 12.776], [2.626, 13.867, 12.776], [-0.536, 20.839, 12.776], [3.764, 6.818, 13.152], [0.594, 13.791, 13.144], [4.456, 20.767, 13.142], [5.367, 3.259, 13.067], [2.188, 10.238, 13.078], [-0.972, 17.228, 13.045], [1.724, 6.724, 13.18], [-1.448, 13.703, 13.151], [2.415, 20.679, 13.158], [3.917, 4.721, 13.435], [0.733, 11.695, 13.438], [4.592, 18.668, 13.431], [-0.218, 4.323, 14.045], [3.648, 11.287, 14.038], [0.492, 18.251, 14.046], [-1.237, 15.901, 15.232], [2.105, 12.994, 15.737], [1.895, 8.924, 15.335], [2.034, 5.597, 15.867], [1.906, 2.44, 14.902], [-0.906, 20.085, 15.682], [2.577, 16.349, 14.905], [5.797, 12.588, 15.848], [5.734, 9.411, 14.923], [5.381, 6.148, 15.723], [5.093, 1.977, 15.311], [2.769, 19.58, 15.821], [0.624, 17.681, 17.452], [2.443, 14.908, 18.163], [3.604, 10.714, 17.57], [3.733, 7.457, 18.22], [3.586, 3.953, 18.261], [4.206, 0.448, 18.36], [-2.7, 17.762, 17.923], [-1.024, 14.601, 18.392], [0.151, 10.693, 18.133], [0.227, 7.31, 18.303], [-0.094, 3.781, 17.552], [0.699, 0.65, 18.267], [0.702, 16.168, 20.797], [1.118, 12.679, 20.797], [1.534, 9.19, 20.797], [1.949, 5.702, 20.797], [2.365, 2.213, 20.797], [0.286, 19.657, 20.797], [4.212, 16.168, 20.797], [4.628, 12.679, 20.797], [5.044, 9.19, 20.797], [5.459, 5.702, 20.797], [5.875, 2.213, 20.797], [3.796, 19.657, 20.797], [2.249, 17.912, 23.274], [2.665, 14.424, 23.274], [3.081, 10.935, 23.274], [3.496, 7.446, 23.274], [3.912, 3.957, 23.274], [4.328, 0.468, 23.274], [-1.261, 17.912, 23.274], [-0.845, 14.424, 23.274], [-0.429, 10.935, 23.274], [-0.013, 7.446, 23.274], [0.402, 3.957, 23.274], [0.818, 0.468, 23.274]]}, "work_of_adhesion_is_capped": "The calculated work to part is larger than the metal's own work of cohesion, so the work of adhesion is the latter. The work to part is the interface's, and a margin of under about 0.1 J/m² doesn't settle which would break first.", "notes_on_the_results": {"warnings": ["The first layer's atoms have moved sideways against one another by 1.0 Å in rms, so that layer has turned or rearranged under the rest of the film, and the results are for that structure. In PET-MAD this placing takes 1.59 J/m² to part, against a median of 1.55 for all 16."]}, "run_times": ["search of a film's placings with PET-MAD (156 atoms): 137 s on 16 vCPUs (AMD EPYC).", "r²SCAN+rVV10 relaxation of a slab, 5 runs (48 to 156 atoms): 51 to 604 s each on 16 vCPUs (AMD EPYC)."]}